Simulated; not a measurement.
{"formula": "CrVO4", "space_group": "C2/m", "property": "phonon spectrum", "method": {"name": "harmonic phonons by finite displacements in r²SCAN+U", "program": "The DFT code for the forces and phonopy 4.13 for the interpolation, with our own scripts for the force constants and sums", "known_error": "In our tests of r²SCAN on magnetic insulators, mostly with a U, the highest optical frequency at Γ, without any longitudinal shift, was typically 1% from the measured one and at worst 35% (17 crystals), and the entropy, which lacks the spins' part, up to 22% too low (4)."}, "notes": ["The force constants are from frozen waves at 6 distinct wavevectors, on a superlattice that is at least 13 Å across.", "The LO–TO splitting is from Born charges and ε∞ found by perturbation theory with PBEsol+U, on the crystal as relaxed in PBEsol+U, with a U of 2.8 eV on Cr and 2.4 eV on V, so the longitudinal modes and the highest frequency are less sure than the rest.", "The optical frequencies at Γ are without the shift of the longitudinal modes.", "The sums over the modes are given whether or not the crystal survives to each temperature, and leave out anharmonicity, thermal expansion and the spins' part.", "An instability between the calculated wavevectors could be missed, as could a weak one to a uniform strain.", "The Debye temperature is that of a Debye spectrum with the same mean frequency, and can lie far from the usual one, which rests on the sound waves.", "The dispersion's lines are in the reciprocal axes of the conventional cell, and run from Γ up to the wave that doubles the primitive cell. A point with * is interpolated, which is least sure for the lowest branches, and can make a real mode imaginary. At ζ = 0 the longitudinal modes have their shift for that direction.", "Wavevectors q are in the reciprocal axes of the conventional cell.", "The remaining notes are on the crystal's structure and ground state.", "A real form can lie above another if it is made at high pressure or temperature. DFT can also misrank two forms, as r²SCAN puts rutile above anatase, and hcp Co above bcc.", "In our tests on oxides, the gap in r²SCAN with a U missed measured ones by 0.5 eV on average, and was about as often too wide as too narrow.", "r²SCAN+U can choose the wrong magnetic order, or give one to a crystal that really has none."], "structure": {"cell": {"a": 9.802, "b": 8.846, "c": 6.821, "beta": 107.36}, "sites": [["Cr", "4g", 0, 0.1796, 0], ["Cr", "4i", 0.2024, 0, 0.3575], ["V", "4h", 0, 0.2514, 0.5], ["V", "4i", 0.2743, 0, 0.8986], ["O", "4i", 0.1395, 0, 0.0408], ["O", "4i", 0.2069, 0, 0.6401], ["O", "8j", 0.0456, 0.153, 0.2996], ["O", "8j", 0.1347, 0.3402, 0.0274], ["O", "8j", 0.1447, 0.3535, 0.6107]], "relaxed_in": "r²SCAN+U (U = 1 eV on Cr and 1 eV on V)", "starting_structure": "a measured one from the Crystallography Open Database"}, "values": {"has_imaginary_modes": false, "highest_frequency_cm-1": 1026, "optical_frequencies_at_gamma_cm-1": [86, 111, 132, 138, 139, 142, 150, 154, 165, 170, 180, 184, 206, 224, 231, 239, 252, 253, 254, 266, 267, 292, 293, 302, 310, 316, 330, 343, 350, 356, 363, 368, 368, 372, 378, 381, 381, 386, 390, 402, 404, 413, 428, 435, 435, 458, 462, 466, 473, 491, 502, 508, 525, 628, 670, 678, 724, 747, 776, 864, 868, 892, 900, 921, 939, 942, 943, 946, 950], "highest_longitudinal_frequency_at_gamma_cm-1": 1022, "frequencies_at_zone_boundary_cm-1": {"q = (1/2, 1/2, 0)": [74, 87, 90, 111, 114, 119, 141, 149, 149, 162, 166, 177, 178, 187, 194, 204, 224, 225, 233, 251, 253, 285, 290, 295, 297, 299, 312, 317, 325, 330, 332, 336, 347, 351, 351, 356, 365, 377, 381, 384, 387, 387, 396, 403, 419, 428, 434, 445, 459, 464, 466, 470, 489, 500, 522, 545, 651, 670, 679, 724, 776, 777, 863, 864, 884, 890, 926, 936, 943, 948, 963, 1026], "q = (1, 0, 1/2)": [75, 96, 98, 102, 121, 122, 138, 150, 155, 163, 184, 185, 211, 214, 236, 242, 250, 256, 261, 266, 282, 288, 288, 291, 292, 303, 313, 314, 318, 322, 327, 337, 337, 345, 348, 352, 359, 368, 382, 389, 390, 392, 404, 404, 410, 419, 431, 445, 450, 454, 464, 464, 483, 483, 497, 501, 658, 674, 726, 733, 783, 785, 864, 865, 870, 874, 929, 951, 961, 966, 978, 991], "q = (0, 0, 1/2)": [78, 81, 87, 92, 106, 126, 131, 149, 150, 151, 167, 171, 176, 185, 214, 214, 215, 228, 229, 256, 259, 266, 277, 285, 296, 300, 302, 323, 326, 334, 337, 348, 359, 359, 361, 364, 365, 374, 382, 389, 390, 393, 395, 395, 399, 423, 424, 428, 463, 464, 467, 467, 485, 489, 526, 537, 656, 685, 719, 727, 744, 776, 873, 884, 889, 922, 925, 936, 940, 949, 951, 996], "q = (1, 0, 0)": [82, 109, 122, 132, 133, 136, 144, 147, 157, 166, 168, 173, 173, 176, 214, 214, 236, 240, 262, 264, 278, 288, 290, 290, 298, 300, 307, 308, 324, 324, 327, 330, 340, 340, 344, 345, 367, 379, 382, 385, 389, 398, 401, 401, 409, 428, 433, 446, 448, 465, 468, 472, 476, 503, 516, 539, 637, 678, 698, 722, 756, 806, 862, 864, 865, 882, 925, 944, 956, 967, 974, 1009], "q = (1/2, 1/2, 1/2)": [102, 102, 102, 110, 121, 130, 130, 134, 143, 150, 157, 174, 194, 199, 212, 228, 241, 244, 253, 269, 272, 278, 282, 287, 289, 308, 314, 314, 325, 325, 333, 333, 346, 355, 360, 364, 366, 376, 378, 381, 387, 393, 395, 402, 408, 418, 421, 433, 456, 457, 469, 470, 486, 492, 510, 518, 662, 670, 741, 741, 748, 780, 863, 874, 878, 890, 927, 940, 947, 960, 978, 996]}, "dispersion_cm-1": {"(ζ, 0, 0)": {"ζ = 0": [0, 0, 0, 86, 111, 132, 138, 139, 142, 150, 154, 165, 170, 180, 184, 206, 224, 231, 240, 252, 253, 261, 266, 267, 292, 293, 302, 310, 316, 336, 343, 350, 356, 364, 368, 372, 378, 378, 381, 381, 386, 390, 402, 404, 421, 427, 435, 436, 462, 463, 466, 473, 491, 502, 525, 531, 664, 670, 678, 735, 747, 776, 864, 872, 892, 900, 921, 939, 942, 943, 950, 1014], "ζ = 1/2*": [64, 86, 108, 110, 124, 129, 139, 147, 148, 161, 161, 165, 170, 183, 197, 215, 218, 226, 237, 255, 262, 273, 277, 281, 303, 305, 309, 318, 320, 324, 326, 341, 342, 351, 356, 365, 373, 378, 382, 388, 391, 393, 395, 405, 411, 426, 435, 446, 458, 463, 464, 473, 486, 509, 514, 534, 651, 678, 683, 727, 750, 792, 865, 868, 874, 892, 924, 941, 950, 958, 959, 1014], "ζ = 1": [82, 109, 122, 132, 133, 136, 144, 147, 157, 166, 168, 173, 173, 176, 214, 214, 236, 240, 262, 264, 278, 288, 290, 290, 298, 300, 307, 308, 324, 324, 327, 330, 340, 340, 344, 345, 367, 379, 382, 385, 389, 398, 401, 401, 409, 428, 433, 446, 448, 465, 468, 472, 476, 503, 516, 539, 637, 678, 698, 722, 756, 806, 862, 864, 865, 882, 925, 944, 956, 967, 974, 1009]}, "(0, ζ, 0)": {"ζ = 0": [0, 0, 0, 86, 111, 132, 138, 139, 142, 150, 154, 165, 170, 180, 184, 206, 224, 232, 239, 252, 253, 254, 266, 273, 292, 295, 302, 310, 316, 330, 343, 350, 363, 367, 368, 369, 372, 378, 381, 381, 386, 390, 404, 412, 413, 427, 435, 435, 458, 462, 470, 473, 491, 508, 525, 555, 628, 670, 678, 724, 761, 776, 864, 868, 892, 900, 921, 939, 942, 946, 950, 1022], "ζ = 1/2*": [64, 94, 105, 114, 122, 125, 137, 149, 159, 160, 168, 172, 175, 183, 185, 205, 214, 226, 235, 250, 262, 263, 280, 291, 306, 310, 314, 314, 329, 331, 334, 335, 347, 348, 353, 357, 361, 374, 375, 385, 389, 394, 406, 413, 417, 426, 428, 438, 452, 467, 470, 474, 488, 505, 521, 549, 632, 678, 681, 726, 770, 783, 853, 875, 879, 886, 930, 943, 948, 953, 961, 1019], "ζ = 1": [82, 109, 122, 132, 133, 136, 144, 147, 157, 166, 168, 173, 173, 176, 214, 214, 236, 240, 262, 264, 278, 288, 290, 290, 298, 300, 307, 308, 324, 324, 327, 330, 340, 340, 344, 345, 367, 379, 382, 385, 389, 398, 401, 401, 409, 428, 433, 446, 448, 465, 468, 472, 476, 503, 516, 539, 637, 678, 698, 722, 756, 806, 862, 864, 865, 882, 925, 944, 956, 967, 974, 1009]}, "(0, 0, ζ)": {"ζ = 0": [0, 0, 0, 86, 111, 132, 138, 139, 142, 150, 154, 165, 170, 181, 184, 206, 224, 231, 239, 252, 253, 256, 267, 268, 293, 293, 302, 310, 316, 330, 343, 350, 356, 363, 368, 372, 372, 378, 381, 381, 386, 390, 402, 404, 416, 427, 435, 435, 462, 466, 467, 473, 491, 502, 525, 545, 666, 670, 678, 740, 747, 776, 864, 892, 900, 904, 921, 939, 942, 943, 950, 991], "ζ = 1/4*": [43, 44, 97, 105, 110, 118, 133, 141, 146, 148, 158, 168, 170, 176, 194, 210, 220, 226, 233, 261, 264, 265, 270, 274, 293, 298, 307, 316, 325, 331, 335, 343, 353, 360, 362, 369, 374, 377, 384, 385, 385, 390, 401, 402, 412, 424, 429, 429, 463, 465, 468, 470, 488, 495, 525, 541, 659, 679, 694, 742, 742, 777, 868, 889, 891, 916, 923, 937, 941, 946, 951, 993], "ζ = 1/2": [78, 81, 87, 92, 106, 126, 131, 149, 150, 151, 167, 171, 176, 185, 214, 214, 215, 228, 229, 256, 259, 266, 277, 285, 296, 300, 302, 323, 326, 334, 337, 348, 359, 359, 361, 364, 365, 374, 382, 389, 390, 393, 395, 395, 399, 423, 424, 428, 463, 464, 467, 467, 485, 489, 526, 537, 656, 685, 719, 727, 744, 776, 873, 884, 889, 922, 925, 936, 940, 949, 951, 996]}}, "density_of_states": {"bin_width_cm-1": 100, "percent_of_modes": [3, 17, 15, 25, 15, 3, 3, 5, 5, 7, 1]}, "mean_frequency_cm-1": 425, "mean_frequency_by_element_cm-1": {"Cr": 307, "V": 420, "O": 456}, "debye_temperature_of_the_mean_frequency_K": 816, "widest_gap_cm-1": 59, "branch_groups": [{"branches": 56, "range_cm-1": [0, 569], "kinetic_energy_percent": {"O": 63, "Cr": 21, "V": 16}}, {"branches": 6, "range_cm-1": [628, 806], "kinetic_energy_percent": {"O": 79, "V": 20}}, {"branches": 10, "range_cm-1": [853, 1026], "kinetic_energy_percent": {"O": 80, "V": 19}}], "zero_point_energy_meV_per_atom": 79.1, "vibrational_free_energy_meV_per_atom": {"50 K": 79, "100 K": 78, "200 K": 71, "298 K": 58, "600 K": -17, "1000 K": -170}, "vibrational_entropy_J_per_K_mol_atoms": {"50 K": 0.7, "100 K": 3.3, "200 K": 10.1, "298 K": 16.3, "600 K": 30.5, "1000 K": 42.4}, "isochoric_heat_capacity_J_per_K_mol_atoms": {"50 K": 1.8, "100 K": 6.3, "200 K": 13.6, "298 K": 17.6, "600 K": 22.4, "1000 K": 23.9}, "isochoric_specific_heat_at_298_K_J_per_g_K": 0.634, "mean_on_site_force_constant_N_per_m": {"Cr": 334, "V": 755, "O": 263}, "rms_displacement_along_one_axis_at_298_K_Å": {"Cr": 0.061, "V": 0.061, "O": 0.092}, "rms_displacement_along_one_axis_at_0_K_Å": {"Cr": 0.037, "V": 0.036, "O": 0.059}, "rms_displacement_by_axis_at_298_K_Å": {"Cr": {"a": 0.062, "b": 0.061, "c": 0.061}, "V": {"a": 0.06, "b": 0.062, "c": 0.059}, "O": {"a": 0.092, "b": 0.094, "c": 0.089}}}, "measured": ["Measured on VCrO4 (Cmcm): highest zone-centre phonon 930 cm⁻¹ (powder, Raman spectroscopy)."], "ground_state": {"method": "r²SCAN+U", "program": "dft", "energy_above_hull_meV_per_atom": 12, "magnetic_order": "antiferromagnetic"}, "notes_on_the_results": {"notes": ["The zone's boundary is listed only where a wave doubles the cell. The softest mode there has 39% of its kinetic energy on O, 32% on Cr and 30% on V, and moves the atoms mostly along c. O moves furthest.", "The forces are those of its calculated antiferromagnetic order at 0 K.", "The remaining notes are on the crystal's structure and ground state.", "The crystal lies 12 meV per atom above another structure of this formula, a measured one (COD 1537316) in space group Cmcm."]}, "run_times": {"this_property": ["r²SCAN+U single point, 177 runs (spin-polarised): from 45 s (48 atoms, 48 k-points) to 5.4 min (96 atoms, 24 k-points) on 16 vCPUs, summing to 7.6 h.", "PBEsol+U single point, 2 runs (48 atoms, spin-polarised): 23 s (24 k-points) and 36 s (72 k-points) on 16 vCPUs (AMD EPYC).", "PBEsol+U relaxation (48 atoms, 24 k-points, spin-polarised, 5 steps): 28 s on 16 vCPUs (AMD EPYC).", "PBEsol+U single point with band energies, 3 runs (48 atoms, 72 k-points, spin-polarised): from 57 s (bands at 27 k-points) to 90 s (bands at 53 k-points) on 16 vCPUs (AMD EPYC), summing to 3.6 min.", "PBEsol+U DFPT permittivity and Born charges with their ground state (48 atoms, 30 k-points, 48-point k-mesh for the field's response in a reduced basis, spin-polarised): 17 min on 32 vCPUs (AMD EPYC).", "phonopy, phonon spectrum and thermal properties from given force constants (24 atoms): 8 s on 4 vCPUs (AMD EPYC).", "phonopy, phonon density of states from given force constants (24 atoms): 4 s on 4 vCPUs (AMD EPYC).", "phonopy, phonon dispersion from given force constants (24 atoms): 2 s on 4 vCPUs (AMD EPYC).", "Together these used 131 vCPU-hours."]}}